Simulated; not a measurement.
{"step": "HCN* → CH* + N*", "covered_by": "N*, 15 in the cell, or 12.1 a nm²", "face": "tetragonal WSi₂(112)", "about": "Part of a network of reactions for the thermal atomic layer deposition of WSi2 on itself. The slab was cut from the crystal at rev-vdW-DF2's lattice (a = 3.226, c = 7.858 Å), and is 8.4 Å thick, with its lowest 57% of atoms held and Si outermost. In rev-vdW-DF2 it had the lowest surface energy of 19 endings of 9 low-index faces that aren't polar, each in its smallest cell, at chemical potentials midway between those of the film's equilibria with its two neighbouring solids. In rev-vdW-DF2's tests of this slab with Cl, CO and an adatom, a finer k-mesh than the energies' moved an energy of adsorption by up to 0.005 eV (0.3%), a wider cell (where the site was the same) by 0.04 eV (2.4%), and more held layers by 0.09 eV (5.5%), where the percentages are of those energies' mean size. Its outer atoms shift off their symmetric places, in patterns that lie within 0.02 eV a cell of one another. The film is taken to be this form of the crystal, though it may grow in another, or be amorphous.", "method": "Plane-wave PAW DFT in our DFT code. rev-vdW-DF2 made the structures and vibrations, from starts that learned potentials proposed, and r²SCAN+rVV10, optB88-vdW and RPBE are single points on those structures. optB88-vdW is close kin to rev-vdW-DF2, so their agreement shows little. RPBE has no dispersion, so it binds large fragments too weakly, to the slab and to each other. A star marks what is adsorbed. Energies are electronic, with no zero-point energy unless they say so. PET-MAD ran with D3 dispersion. The slab is W24Si60, with its lowest 48 atoms held, in a cell of 1.24 nm² by 22.5 Å, with a dipole correction. Its k-mesh is 2×2 shifted for structures and 3×3 for energies, which are extrapolated from a Gaussian smearing of 0.2 eV. Each energy had a search for lower electronic states. rev-vdW-DF2's also tested for a magnet, and the other methods have spin only where it found one. In a bond or a structure the slab's atoms are marked (s) and the layer's (l), and z is from the slab's highest atom under the layer alone. Atoms count as bonded within 1.22 times the sum of their covalent radii plus 0.1 Å, and hollows of different stacking aren't told apart. Wavenumbers are with the slab held still, so by the reduced mass the stretch of a bond to one of its atoms is too low, by up to about half where that atom is much the lighter. The layer is held still too, so the stretch of a heavy atom's bond to one of its light atoms can be several times too low. The layer's copies are spectators, and whatever the equation names is added to them. Every structure has that same count, which stay whole on the slab but are arranged anew, and its energy is taken against the layer alone, as its own search arranged it, which needn't be the lowest way. What is added can squeeze the spectators into the rest of a small cell, which can cost more than on a wide face at this coverage. Only a metal atom that is added, bare or in a complex, may bond to spectators, and not if one of its ligands is their like. Any other bond to one counts as another species, and so as another step. Whether such a layer would form, or last at a process's temperature, isn't tested here. Each reactant and product is at its lowest found, in a cell of its own with the whole layer.", "the_layer_alone_in_rev-vdW-DF2": {"copies_by_their_bonds": {"N to 2 Si and 1 W": 11, "N to 3 Si": 2, "N to 3 Si and 1 W": 2}, "copies_under_a_slab_atom": 2, "it_rebuilds_the_face": "It moves atoms of the slab by up to about 1.5 Å."}, "search": "The learned potential PET-MAD began 18 scans and 40 guesses with the bonds half made, tried tops in 112 further arrangements of the spectators, and refined the lowest. DFT tried 2 of its lowest paths, and a lower one may exist. Moves between sites, of the spectators too, are taken to be faster than the step.", "known_errors": ["Against 15 barriers of small molecules on Ru, Rh, Ir and NiAl, derived from measurements (three are those of functionals that match molecular beams, one of them RPBE), the mean absolute error was 0.41 eV (46% of the mean size) in rev-vdW-DF2, 0.50 (55%) in r²SCAN+rVV10, 0.35 (39%) in optB88-vdW and 0.16 (18%) in RPBE. On average rev-vdW-DF2 put the 7 from the gas 0.56 eV (77%) too low, the 5 splittings on the surface 0.29 eV (31%) too low and the 3 recombinations 0.28 eV (22%) too high. In rev-vdW-DF2, 29 differences between them of over 0.2 eV (0.87 on average) were 58% off, and 86% had the right sign. So rev-vdW-DF2 missed our pass mark (0.2 eV and 25%, with differences under 50% off and 85% right in sign). RPBE met it. Trends between faces are barely tested. No measured case had a halogen, a precursor or a large ligand, or was on Mo or a silicide.", "That check is of clean faces. Among spectators only two values were checked, water's binding among O on Ru and CO's barrier to burning among O on Rh (with 0.44 of a layer, against the measured 0.5), and the mean absolute error was 0.18 eV (20% of the mean size) in rev-vdW-DF2, 0.33 (37%) in r²SCAN+rVV10, 0.18 (21%) in optB88-vdW and 0.27 (30%) in RPBE. These are too few for a pass.", "A lower arrangement may exist. A fragment that is no step's reactant has seldom had such a start.", "Of 161 random states and tops on covered faces, a search twice as long from another seed found one lower by over 0.1 eV for 29 (18%), by 1.12 eV at most, and only a higher one for 25. It found one for 1 of the 2 that had none.", "In 14 random cases with no spin in the narrower cells, VASP's r²SCAN+rVV10 gave the saddles' heights over their two ends within 0.008 eV of this program's on average (1.0% of their mean size), and 0.04 eV at worst."], "outcome": "The top is a saddle that was converged on DFT's forces, with a negative curvature along its mode. DFT relaxations from its two sides gave the structures before and after it. Those could stop at 0.05 eV/Å, so either may be a shelf and no true minimum.", "top_above_the_reactants_eV": {"covered": {"r²SCAN+rVV10": 1.96, "optB88-vdW": 1.8, "RPBE": 2.14}, "clean": {"rev-vdW-DF2": 0.95, "r²SCAN+rVV10": 0.99, "optB88-vdW": 0.91, "RPBE": 0.95}}, "top_above_the_free_molecule_eV": {"covered": {"r²SCAN+rVV10": -0.54, "optB88-vdW": -0.34, "RPBE": 0.74, "signs": "differ, but only by RPBE's"}, "clean": {"rev-vdW-DF2": -0.65, "r²SCAN+rVV10": -0.79, "optB88-vdW": -0.62, "RPBE": 0.13}}, "top_above_the_products_eV": {"covered": {"r²SCAN+rVV10": 2.56, "optB88-vdW": 2.4, "RPBE": 2.05}, "clean": {"rev-vdW-DF2": 1.93, "r²SCAN+rVV10": 2.03, "optB88-vdW": 1.96, "RPBE": 1.92}}, "reaction_energy_eV": {"covered": {"rev-vdW-DF2": -0.38, "r²SCAN+rVV10": -0.6, "optB88-vdW": -0.61, "RPBE": 0.09, "range": "0.70 eV, 167% of their mean size (0.23 eV without RPBE)", "signs": "differ, but only by RPBE's"}, "clean": {"rev-vdW-DF2": -0.98, "r²SCAN+rVV10": -1.05, "optB88-vdW": -1.05, "RPBE": -0.98}}, "rise_of_the_top_from_the_clean_face_eV": {"r²SCAN+rVV10": 0.25, "RPBE": 0.61, "signs": "agree"}, "rates": {"about": "By transition-state theory, at kT/h over the highest in free energy of the top and the two sides, with no tunnelling, diffusion or count of equivalent paths. Where two fragments meet, a constant is per site, and is to be multiplied by both coverages. The adsorbate's atoms vibrate harmonically on a rigid slab, with imaginary modes and those under 50 cm⁻¹ raised to that, which understates the entropy of what is loosely bound. They leave out the layer's own vibrations and the entropy of its arrangements.", "°C": [200, 300, 400], "forward": {"rev-vdW-DF2_zero_point_change_to_the_top_eV": -0.04, "rev-vdW-DF2_prefactor_over_the_top_at_300_°C_per_s": "6.1e+12", "log10_rate_constant_per_s": {"rev-vdW-DF2": [-6.6, -3.2, -0.8], "r²SCAN+rVV10": [-7.6, -4.0, -1.5], "optB88-vdW": [-5.9, -2.6, -0.3], "RPBE": [-9.6, -5.7, -2.9], "range": [3.7, 3.1, 2.6], "range_without_RPBE": [1.7, 1.4, 1.2]}}, "backward": {"rev-vdW-DF2_zero_point_change_to_the_top_eV": -0.03, "rev-vdW-DF2_prefactor_over_the_top_at_300_°C_per_s": "8.2e+12", "log10_rate_constant_per_s": {"rev-vdW-DF2": [-10.6, -6.5, -3.6], "r²SCAN+rVV10": [-14.0, -9.3, -5.9], "optB88-vdW": [-12.3, -7.9, -4.8], "RPBE": [-8.6, -4.8, -2.1], "range": [5.4, 4.5, 3.8], "range_without_RPBE": [3.4, 2.8, 2.3]}}, "from_the_gas": {"about": "Of an ideal gas that is trapped at every collision, and then either leaves or takes this step, on 15 sites a nm². It assumes a free way to where the path begins, which may be a ready hole in the layer, so the real chance may be orders of magnitude lower.", "collisions_per_site_and_s_at_10_Pa": [16000.0, 14000.0, 13000.0], "log10_chance_per_collision_if_the_way_in_is_free": {"rev-vdW-DF2": [-1.8, -2.3, -2.6], "r²SCAN+rVV10": [-0.1, -0.3, -0.8], "optB88-vdW": [-1.3, -1.8, -2.2], "RPBE": [-12.7, -11.2, -10.2], "range": [12.6, 10.9, 9.4], "range_without_RPBE": [1.7, 2.0, 1.8]}}}, "in_rev-vdW-DF2": {"apart": {"HCN*": "C to 1 Si; N to 2 Si", "CH*": "C to 2 Si and 1 W", "N*": "N to 2 Si and 1 W"}, "along_the_path": {"before": {"eV_against_the_top_on_the_structures_mesh": -1.04, "parting_C1–N3_Å": 1.44, "bonded": "C to 1 Si and 1 W; N to 2 Si and 1 W"}, "top": {"eV_against_the_top_on_the_structures_mesh": 0.0, "parting_C1–N3_Å": 2.21, "bonded": "C to 1 Si and 1 W; N to 2 Si and 1 W"}, "after": {"eV_against_the_top_on_the_structures_mesh": -0.02, "parting_C1–N3_Å": 2.44, "bonded": "C to 1 Si and 1 W; N to 2 Si and 1 W"}}, "at_the_top": {"bonds_to_the_slab_Å": {"C1–Si(s)": [1.8], "C1–W(s)": [2.05], "N3–Si(s)": [1.69, 1.74], "N3–W(s)": [2.27]}, "own_bonds_Å": {"C1–H2": 1.1}, "bader_charge_e": -2.79, "bader_charges_e": {"C1": -0.96, "H2": 0.09, "N3": -1.92}, "work_function_eV": {"the_layer_alone": 5.08, "with_it": 5.15}, "wavenumbers_cm-1": "150 364 420 507 688 808 871 1029 3015", "to_the_nearest_spectators_Å": ["C1–N(l) 2.61", "C1–N(l) 2.66", "N3–N(l) 2.85"], "structure_Å": "C1 0.00 0.00 -0.42; H2 0.56 -0.01 0.53; N3 0.52 2.15 -0.55; W(s) 0.91 0.59 -2.16; Si(s) -1.57 -0.89 -0.44; Si(s) -0.05 3.53 -1.44; Si(s) 2.19 2.02 -0.31; N(l) 2.57 0.43 -0.54; N(l) -0.99 -2.46 -0.20; N(l) 3.03 3.39 0.00"}}, "doubts": ["The barrier to getting through the layer from the gas has no estimate here, and may be what limits this step.", "Some of these results are doubtful; see the notes after them."], "notes_on_the_results": {"doubts": ["HCN*, with the layer, moves an atom of the slab by about 1.96 Å, so it doesn't simply lie on the face as that was cut.", "HCN* on the clean face moves distant atoms of the slab by up to 0.54 Å, so its energy may include a change of the face itself.", "CH*, with the layer, moves an atom of the slab by about 1.85 Å, so it doesn't simply lie on the face as that was cut.", "CH* on the clean face moves distant atoms of the slab by up to 0.43 Å, so its energy may include a change of the face itself.", "N*, with the layer, moves an atom of the slab by about 1.89 Å, so it doesn't simply lie on the face as that was cut.", "On a rigid slab the saddle has no imaginary mode, so its lowest one is left out of the rates.", "The top, with the layer, moves an atom of the slab by about 1.92 Å, so it doesn't simply lie on the face as that was cut.", "The clean face's top moves distant atoms of the slab by up to 0.51 Å, so its energy may include a change of the face itself.", "In rev-vdW-DF2 the minimum just after the top is shallow, and lies about 2.22 eV above the products' own states. The way on from there wasn't followed, so the barrier may be too low."]}, "run_times": ["a search for a fragment's layers with the learned potential PET-MAD (102 atoms): 2,433 s on 16 vCPUs (AMD EPYC).", "anneals by molecular dynamics, and relaxations with a learned potential, and not DFT (99 atoms): 114 s on one shared H100.", "relaxations with a learned potential, and not DFT (99 atoms): 1 s on one shared H100.", "rev-vdW-DF2 relaxation of a slab in our DFT code, 5 runs (99 atoms): 92 to 309 s each on 16 vCPUs (AMD EPYC).", "rev-vdW-DF2 single point on a slab in our DFT code, with a search for lower electronic states, 5 runs (99 to 102 atoms): 20 to 261 s each on 16 vCPUs (AMD EPYC, Intel Xeon).", "a search for a fragment's poses with the learned potential PET-MAD (87 atoms): 136 s on 16 vCPUs (AMD EPYC).", "a search for a step's saddles with the learned potential PET-MAD, 2 runs (87 to 102 atoms): 452 to 1,273 s each on 16 vCPUs (Intel Xeon).", "a search for a fragment's poses among spectators with the learned potential PET-MAD (102 atoms): 1,246 s on 16 vCPUs (Intel Xeon).", "rev-vdW-DF2 search for a saddle and its ends in our DFT code, with the learned potential PET-MAD choosing the steps (102 atoms): 703 s on 16 vCPUs (AMD EPYC).", "r²SCAN+rVV10 single point on a slab in our DFT code, with a search for lower electronic states, 3 runs (99 to 102 atoms): 84 to 146 s each on 16 vCPUs (AMD EPYC).", "optB88-vdW single point on a slab in our DFT code, with a search for lower electronic states, 3 runs (99 to 102 atoms): 31 to 68 s each on 16 vCPUs (AMD EPYC, Intel Xeon).", "RPBE single point on a slab in our DFT code, with a search for lower electronic states, 3 runs (99 to 102 atoms): 25 to 42 s each on 16 vCPUs (AMD EPYC).", "rev-vdW-DF2 force constants of an adsorbate by finite differences in our DFT code (102 atoms): 879 s on 16 vCPUs (Intel Xeon)."]}